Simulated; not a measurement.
{"formula": "Ag2CdZn3Ga2S8", "space_group": "P1", "property": "point defect", "of": {"defect": "Ga vacancy", "site": ["Ga", "1a", 0.4896, 0.3445, 1.0032]}, "method": {"name": "HSE06 supercell at one k-point, with the atoms held where r²SCAN left them after a search in PBEsol, and corrected for its size", "program": "VASP 6.6.1, with our DFT code for the band gap and the permittivities, and pydefect 0.10.1 for the correction", "known_error": "This sort of defect wasn't checked systematically, but donors' levels deeper than 0.1 eV were 0.3 eV from measured ones on average, and anion vacancies' 0.5 eV."}, "notes": ["The remaining notes are on the crystal's structure and ground state.", "r²SCAN puts Cu's and Ag's filled d levels too high, so such a compound's gap is typically 0.6 to 1.1 eV too narrow, and can close."], "caution": "Some of these results are doubtful; see the notes after them.", "values": {"host_band_gap_eV": 2.66, "stable_charges": [3, 2, 1, -1, -3], "transition_levels": [{"charges": "+3/+2", "above_valence_band_eV": 0.06, "below_conduction_band_eV": 2.6}, {"charges": "+2/+1", "above_valence_band_eV": 0.27, "below_conduction_band_eV": 2.39}, {"charges": "+1/-1", "above_valence_band_eV": 1.04, "below_conduction_band_eV": 1.62}, {"charges": "-1/-3", "above_valence_band_eV": null, "below_conduction_band_eV": null}]}, "structure": {"cell": {"a": 6.421, "b": 6.683, "c": 7.917, "alpha": 90.15, "beta": 90.03, "gamma": 89.86}, "sites": [["Ag", "1a", 0, 0, 0], ["Ag", "1a", 0.4882, 0.3203, 0.515], ["Cd", "1a", 0.9903, 0.4999, 0.2605], ["Zn", "1a", 0.4889, 0.8412, 0.2557], ["Zn", "1a", 0.4868, 0.833, 0.7584], ["Zn", "1a", 0.9888, 0.4995, 0.7581], ["Ga", "1a", 0.4896, 0.3445, 1.0032], ["Ga", "1a", 0.985, 0.9879, 0.5137], ["S", "1a", 0.3424, 0.9647, 0.5087], ["S", "1a", 0.3532, 0.5067, 0.775], ["S", "1a", 0.3851, 0.5047, 0.2431], ["S", "1a", 0.3915, 0.0129, 0.0058], ["S", "1a", 0.8438, 0.3524, 0.9934], ["S", "1a", 0.8523, 0.8547, 0.2726], ["S", "1a", 0.8528, 0.823, 0.7412], ["S", "1a", 0.8839, 0.3138, 0.5241]], "relaxed_in": "r²SCAN", "starting_structure": "a calculated one from the Materials Project"}, "ground_state": {"method": "r²SCAN", "program": "our DFT code", "energy_above_hull_meV_per_atom": 8, "magnetic_order": "none"}, "notes_on_the_results": {"notes": ["Charges from +3 to −3 were calculated, in a supercell of 64 atoms whose images lie 12.2 Å apart. There, at one mean-value k-point, away from Γ, VASP relaxed 56 defect structures with PBEsol, and then, with r²SCAN, the best at each charge that the defect held. A relaxation stops, often at its first step in the second functional, once it is predicted to gain under 4 meV more in the first or 8 meV in the second, and that gain is counted. One that runs out of steps may have up to 50 meV left. The size correction (after Kumagai and Oba) uses a static permittivity of 8.6 to 9.0 by axis. Of two sites it is on the one that is lowest at a charge of −3, by 0.01 eV in PBEsol. Its other charges were started only there, and on another site its levels may differ.", "VASP then ran HSE06 on eight of the defect's structures and on the perfect cell, with the atoms held. Those are the states that were stable in r²SCAN or might become so, and the hybrid hasn't tested any other charge. The valence-band top is the perfect cell's highest level, moved by r²SCAN's step from its k-point to the true top, and the gap of 2.7 eV is HSE06's by our DFT code.", "A hybrid can put a charge's structures and spins in another order than r²SCAN does, and tends to favour bonds between anions. So any other one that r²SCAN had relaxed was to be repeated too, if by r²SCAN's differences of energy it would come within 0.2 eV of being stable in HSE06, or within 0.8 eV where it has more such bonds than r²SCAN's choice. That added two runs, at a charge of +1 and −1. For the charge of −1, another structure lies 0.05 eV below the first one that HSE06 ran, and takes its place. r²SCAN had put it about as low as its own choice.", "As the Fermi level rises through the gap, the defect's charge goes from +3 to +2, then +1, then −1, then −3. (+3/+2) lies 0.06 eV above the valence-band top and 2.60 eV below the conduction-band bottom. (+2/+1) lies 0.27 eV above the valence-band top and 2.39 eV below the conduction-band bottom. (+1/−1) lies 1.04 eV above the valence-band top and 1.62 eV below the conduction-band bottom. It takes more than one electron at once (negative U), and there the charge 0 lies 0.20 eV higher.", "At a charge of −3, its 4 nearest S (at first 2.28 to 2.31 Å away) move about 0.05 Å inwards. At a charge of −1, its 4 nearest S (at first 2.28 to 2.31 Å away) move by up to 0.5 Å inwards, and two S have formed a bond of 2.11 Å. At a charge of +1, one S atom nearby moves 1.9 Å towards the site, and then has 2 S at 2.10 Å. At a charge of +2, with one unpaired electron and 77% of the atoms' spin on two S, one S atom nearby moves 2.3 Å, into the empty site, and then has 2 S at 2.08 Å. At a charge of +3, one S atom nearby moves 2.3 Å, into the empty site, and then has 3 S at 2.11 Å.", "At a charge of −1 or above, the vacancy's holes can bond the anions around it in many ways. So further starting structures brought those anions together, or moved one towards the empty site. The most promising new structures, if any, were also relaxed in r²SCAN, and count where it finds them clearly lower. A still lower one isn't ruled out. That near the valence-band top, and at so high a charge, (+3/+2) and (+2/+1) may not lie in the gap at all, given the error of the correction for the cell's size.", "At a charge of +3 it has in effect become S on Ga's site beside a vacancy of S. No barrier to that change was calculated, so a plain vacancy may persist, with other levels. Only the nearest neighbours are listed, so longer bonds may be left out.", "The charge +2 is stable by only 0.11 eV, which is within this method's error, so it may not be stable at all. HSE06 often makes so wide a gap too narrow, by a few tenths of an eV or, in the widest, by over 2 eV, so levels may lie further from one edge or both than is given, and one just inside the true gap may be missed.", "Separate calculations, on this crystal or similar ones, suggest that, at a charge of −2 or −3, the vacancy may have a lower structure than this search found, in which an atom of another element has left its own site for the empty one. So the values that this is estimated to change most aren't given, and others may be off by some tenths of an eV. The other values and notes are for the structures that were found, which may persist behind a barrier that wasn't calculated."]}, "run_times": {"this_property": ["Our DFT code, r²SCAN single point (16 atoms, 36 k-points): 23 s on 4 vCPUs (AMD EPYC).", "Our DFT code, HSE06 single point with band energies (16 atoms, 36 k-points, bands at 1 k-point): 5.1 min on 16 vCPUs (AMD EPYC).", "Our DFT code, r²SCAN single point with band energies (16 atoms, 60 k-points, bands at 4 k-points): 17 s on 16 vCPUs (AMD EPYC).", "Our DFT code, r²SCAN DFPT Γ-point phonons, permittivity and Born charges with their ground state (16 atoms, 48 k-points, further k-points of its own for the field's response): 3.4 min on 16 vCPUs (AMD EPYC).", "pydefect, finite-size charge corrections, 78 runs: 2 to 4 s each on 4 vCPUs, summing to 3.1 min.", "Its runs, timed or not, include those on the perfect crystal, and the semilocal search for the defect's structures."]}}